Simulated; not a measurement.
{"property": "XPS core-level shifts at a defect", "host": "silicon", "formula": "Si", "space_group": "Fd-3m", "defect": "Ga on a site of Si next to an interstitial H", "symbol": "Ga_Si–H_i(0)", "charge": 0, "series": ["Core-level shifts of Ga in silicon", "Core-level shifts of the host's atoms around a guest on a site of Si next to an interstitial H in silicon"], "method": "Every value is calculated by DFT, and not measured, in the plane-wave PAW program VASP 6.6.1. The cell has 216 sites, on a lattice from r²SCAN in our DFT code, with one mean-value k-point, a cutoff of 410 eV, a finer grid for the density than usual and the PAW files Ga_d_GW, H and Si_GW. The start is the lowest state of this charge in an earlier search of many sites, shapes and spins, in r²SCAN and HSE06. Its relaxation is in the meta-GGA r²SCAN, as a closed shell. That state's bonds, charges and core levels are used to choose at most three atoms, within 5.5 Å of the defect. On that structure, r²SCAN, the screened hybrid HSE06 and the GGA PBEsol give each one's binding energy as the difference of two total energies (ΔSCF), without and with a whole core hole. Its electron leaves the cell, the valence electrons relax, and the atoms and the other core electrons are held. The hole has no spin, and there is no spin–orbit coupling. Such an energy holds a constant of the PAW file, so only its shift is given, from a reference in the same supercell. Our own code aligns each cell with the perfect one by its far atoms' core levels, and takes out the potential of a charged defect's images, as Kumagai and Oba's point charges (Phys. Rev. B 89, 195205) in the crystal's calculated static permittivity. The warm-ups start from neutral atoms' density, which in a charged cell draws a harmless warning from VASP's mixer (BRMIX).", "definitions": "A positive shift is to a higher binding energy. It's that between two peaks of one sample, with one Fermi level, in the limit of few defects. A defect that moves the Fermi level also moves all the peaks together, which isn't counted. A charged defect's own potential is counted, with no screening by free carriers or by a nearby defect of the other sign. The initial-state part is from the Kohn–Sham core level in the ground state, and the screening part is the rest, which is negative where the electrons screen the hole better than at the reference. The final state is the one that an SCF with a closed shell reached, and there are no satellites, widths or intensities. Few atoms lie beside a dilute defect, so a shift doesn't show that its peak could be seen. A small v is a vacancy.", "lab_check": "This method missed its lab check, whose mark was a mean miss of 25%. On 36 shifts of a host's atom with one or two known bonds changed, r²SCAN's mean miss was 0.63 eV, or 56% of the measured shifts' mean size (59% in HSE06 and 52% in PBEsol). Of the 34 that were measured at 0.3 eV or more, it gave 33 the right sign and 1 almost no shift, but it gave the smaller shift of Si–H in silicon the wrong sign. All are lines of O, C, Si, Ge or As, so no metal's line was checked, and none was measured at a lone defect in a bulk crystal. They are of the same bond at a surface, at an interface or in a film, where its strain, screening and charge differ. Our shift was too large in 13 of the 14 where our defect was charged (mostly O–H), and too small in 15 of the 22 where it was neutral. On 6 shifts between two forms of a guest, mostly in heavily doped or implanted samples, r²SCAN's mean miss was 2.55 eV (89%), with every sign right. Most of that miss is from two shifts in SiO₂ between forms of opposite charge, which it made about 2.5 times too large.", "known_error": "In our tests in r²SCAN, a cell about twice as large moved 35 shifts at 16 charged defects by a mean 0.02 eV (1.5% of their mean size) and at most 0.08, and 12 shifts at 6 neutral ones by a mean 0.04 eV (6%) and at most 0.15, at a deep defect in silicon. A cutoff of 600 eV with harder PAW files for the light elements moved 20 shifts by a mean 0.01 eV (0.7%). Like atoms' core levels in the perfect cells differ by up to 0.04 eV, and mostly by under 0.01, so a shift of under 0.1 eV means little. Searching 61 defects again, with three times the random moves, found a lower state at 7 of their 183 stable charges (4%).", "notes": ["H has no core level.", "With one k-point, atoms that should be alike beside a deep defect in silicon can differ in their places and shifts, and the most shifted of them is the one given. ", "In our tests on a few gas molecules, the frozen core of this PAW file for Si made Si 2p shifts about 10% larger than all-electron ΔSCF's in PySCF with bonds to F or Cl, and about 20% with bonds to O."], "lines": [{"line": "Ga 2p", "atom": "Ga1", "which": "the defect's own Ga", "neighbours_in_r²SCAN": "1 H at 1.72 Å and 3 Si at 2.35 to 2.37 Å", "against": "the line of Ga_Si(-1) in the same crystal", "shift_eV": {"r²SCAN": 1.03, "HSE06": 1.05, "PBEsol": 0.93}, "agreement_between_methods": "The three methods agree on the sign. They span 0.12 eV, or 12% of their mean size.", "parts_in_r²SCAN_eV": {"initial_state": 0.9, "screening": 0.13}, "alignment_and_images_included_in_r²SCAN_eV": 0.22, "reference_sites_in_r²SCAN": [{"neighbours": "4 Si at 2.38 Å"}]}, {"line": "Si 2p", "atom": "Si5", "which": "the Si whose bonds the defect changes most, or one of several such, which is on or near a site of its own, 2.4 Å from the nearest part of the defect", "neighbours_in_r²SCAN": "3 Si at 2.34 to 2.35 Å and 1 Ga at 2.35 Å", "against": "the line of Si in the perfect crystal", "shift_eV": {"r²SCAN": -0.32, "HSE06": -0.34, "PBEsol": -0.29}, "agreement_between_methods": "The three methods agree on the sign. They span 0.05 eV, or 16% of their mean size.", "parts_in_r²SCAN_eV": {"initial_state": -0.3, "screening": -0.02}, "alignment_and_images_included_in_r²SCAN_eV": 0.0, "reference_sites_in_r²SCAN": [{"neighbours": "4 Si at 2.36 Å"}]}, {"line": "Si 2p", "atom": "Si3", "which": "of the Si at and around the defect, the one with the largest positive initial-state shift, which is on or near a site of its own, 1.5 Å from the nearest part of the defect", "neighbours_in_r²SCAN": "1 H at 1.51 Å and 3 Si at 2.33 to 2.34 Å", "against": "the line of Si in the perfect crystal", "shift_eV": {"r²SCAN": 0.36, "HSE06": 0.38, "PBEsol": 0.29}, "agreement_between_methods": "The three methods agree on the sign. They span 0.09 eV, or 26% of their mean size.", "parts_in_r²SCAN_eV": {"initial_state": 0.29, "screening": 0.07}, "alignment_and_images_included_in_r²SCAN_eV": 0.0, "reference_sites_in_r²SCAN": [{"neighbours": "4 Si at 2.36 Å"}]}], "structure_in_r²SCAN": {"shape": "One Ga lies 0.48 Å from a 4-fold site of Si, with 1 H at 1.72 Å and 3 Si at 2.35 to 2.37 Å. One H lies between the sites, with 1 Si at 1.51 Å and 1 Ga at 1.72 Å. Those two atoms are 1.72 Å apart.", "largest_force_eV_per_Å": 0.02, "triplet_above_the_closed_shell_at_this_structure_and_k_point_eV": 1.09, "nearest_and_most_shifted_atoms": {"columns": "atom, x, y and z (Å from the defect's middle), and initial-state shift (eV; Ga 2p and Si 2p) from its own site in the perfect crystal, or for one of the defect's own atoms from its reference", "rows": ["Ga1 -0.431 0.601 0.439 +0.90", "H2 0.431 -0.601 -0.439 –", "Si3 1.394 -1.263 -1.388 +0.29", "Si4 1.265 1.747 1.602 -0.30", "Si5 -1.594 1.748 -1.257 -0.30", "Si6 -1.600 -1.091 1.608 -0.30", "Si7 -0.167 -2.481 -2.624 +0.03", "Si8 2.630 -2.479 0.176 +0.04", "Si9 2.599 0.338 -2.591 +0.09", "Si10 -0.149 3.069 2.925 -0.05", "Si11 -2.918 3.070 0.157 -0.05", "Si12 -2.926 0.306 2.934 -0.07", "Si13 -1.521 -3.774 -1.186 +0.05", "Si14 1.193 -3.774 1.529 +0.05", "Si15 -2.896 -2.416 0.175 -0.02", "Si16 -0.167 -2.417 2.904 -0.02", "Si17 1.186 1.681 -3.920 +0.06", "Si18 3.928 1.680 -1.179 +0.06"]}, "references": {"Ga_Si(-1)": "One Ga lies on a 4-fold site of Si, with 4 Si at 2.38 Å."}, "primitive_cell_Å": ["0.0000 2.7221 -2.7221", "-2.7221 -2.7221 0.0000", "0.0000 2.7221 2.7221"], "supercell_matrix": [[-3, -6, -3], [-3, 0, 3], [-3, 0, -3]], "nearest_image_Å": 16.3}, "run_times": ["r²SCAN relaxation in VASP, with core levels and a triplet's single point, 2 runs (216 to 217 atoms): 1,024 to 1,546 s each on 16 vCPUs (AMD EPYC).", "r²SCAN relaxation of the perfect cell in VASP, with core levels (216 atoms): 643 s on 16 vCPUs (AMD EPYC).", "r²SCAN single point in VASP, and its Bader charges in critic2 (216 atoms): 1,472 s on 16 vCPUs (AMD EPYC).", "r²SCAN single points without a core hole and with each, in VASP, from a semilocal warm-up, 3 runs (216 to 217 atoms): 589 to 4,120 s each on 16 vCPUs (AMD EPYC, Intel Xeon).", "HSE06 single point without a core hole, in VASP, from a semilocal warm-up, 3 runs (216 to 217 atoms): 1,165 to 1,440 s each on 16 vCPUs (AMD EPYC, Intel Xeon).", "HSE06 single point with a core hole, in VASP, from a semilocal warm-up, 5 runs (216 to 217 atoms): 1,362 to 2,173 s each on 16 vCPUs (AMD EPYC, Intel Xeon).", "PBEsol single points without a core hole and with each, in VASP, from a semilocal warm-up, 3 runs (216 to 217 atoms): 281 to 1,228 s each on 16 vCPUs (AMD EPYC, Intel Xeon).", "PBEsol single point without a core hole, in VASP, from a semilocal warm-up (216 atoms): 143 s on 16 vCPUs (Intel Xeon)."]}